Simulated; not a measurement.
{"formula": "Sc6Ag2CO", "space_group": "Fm-3m", "property": "magnetic moments under pressure", "method": {"name": "r²SCAN, from cells of slightly less and more volume with the shape and atoms relaxed, at 0 K", "program": "dft", "known_error": "In our tests of r²SCAN on three strongly magnetic metals, the net moment's fall with pressure was within 12% of the measured one in two of them, but three times too small in YFe₂, and in 29 crystals whose d ln m/d ln V was 1 or more, another meta-GGA found no magnetic order in half, and typically differed by a factor of two in the rest."}, "caution": "The crystal's structure or ground state is in some doubt; see the notes after the results.", "structure": {"cell": {"a": 8.91}, "sites": [["Sc", "24e", 0.2481, 0, 0], ["Ag", "8c", 0.25, 0.25, 0.25], ["C", "4a", 0, 0, 0], ["O", "4b", 0.5, 0.5, 0.5]], "relaxed_in": "r²SCAN", "starting_structure": "a guess, made by putting other elements into another crystal's structure, and relaxing or resizing it with learned potentials"}, "values": {"log_moment_slope_with_log_volume": -0.19, "hydrostatic_bulk_modulus_GPa": 104}, "ground_state": {"method": "r²SCAN", "program": "dft", "energy_above_hull_meV_per_atom": 10, "magnetic_order": "ferromagnetic"}, "notes_on_the_results": {"notes": ["With 2% less and more volume (steps of 0.02 in ln V), and the shape and atoms relaxed, in the same magnetic order, the pressure changes by +2.16 and −1.98 GPa, which is a bulk modulus of 104 GPa.", "The integral of the spin density's size, which is 0.26 μB per atom, changes by +0.45% when squeezed and by −0.29% when stretched, so d ln m/d ln V is −0.19. The net moment changes by +0.015 and −0.011 μB per formula unit.", "The remaining notes are on the crystal's structure and ground state.", "DFT often gives a metal weak moments that the real one lacks, so this one's may not be real."]}, "run_times": {"this_property": ["r²SCAN relaxation in a fixed cell, 3 runs (10 atoms, 8×8×8 k-mesh, spin-polarised): from 8 s (1 step) to 14 s (3 steps) on 16 vCPUs (AMD EPYC), summing to 35 s."]}}